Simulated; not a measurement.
{"formula": "Na2UO4", "space_group": "Pbam", "property": "Seebeck coefficient against doping and temperature", "of": {"carriers": "holes"}, "method": {"name": "Boltzmann equation at a constant relaxation time, on HSE06's bands with spin–orbit coupling, as our own script fitted them to its levels and r²SCAN's", "program": "The DFT code and BoltzTraP2 26.3.1", "known_error": "In our only tests with gaps over 1 eV in r²SCAN, on three oxides and TiCoSb, whose gaps reach 2.2 eV, it fell short of all 14 measured coefficients, typically by a third. Our checks add no k-points between the lines that a note describes, so a value can occasionally be off by several times what they show, above all where many bands cross near an edge, as in a supercell."}, "notes": ["Each mass is that of one parabolic band with as many holes and the same conductivity or Seebeck coefficient.", "The values without an axis are for grains of all orientations side by side.", "While one sign of carrier conducts, the coefficient depends on how the relaxation time changes with energy, and not on its length. The second set of values has scattering in proportion to the density of states, which in doped crystals missed measurements by more, nearly always falling short, and sometimes had the wrong sign.", "Doping only moves the Fermi level in the static crystal's bands, which is crude at 10²¹ per cm³. Phonon drag and polarons are left out, and whether the crystal can be so doped or so heated isn't calculated.", "The remaining notes are on the crystal's structure and ground state.", "Where empty 5f levels set the gap, that in r²SCAN can be far narrower than a hybrid functional's, and we haven't tested it against measurement.", "With spin–orbit coupling a gap in r²SCAN is usually too narrow, so it needn't be nearer the real one than the gap without."], "caution": "Some of these results are doubtful; see the notes after them.", "values": {"net_doping_per_cm3": [1e+18, 1e+19, 1e+20, 1e+21], "seebeck_coefficient_microvolt_per_K": {"300 K": [647, 449, 255, 91], "600 K": [736, 538, 341, 157], "900 K": [784, 586, 388, 197]}, "seebeck_coefficient_with_scattering_by_density_of_states_microvolt_per_K": {"300 K": [595, 397, 205, 46], "600 K": [681, 483, 286, 108], "900 K": [738, 539, 342, 157]}, "seebeck_coefficient_by_axis_microvolt_per_K": {"a": {"300 K": [644, 446, 252, 82], "600 K": [714, 515, 318, 123], "900 K": [746, 547, 349, 150]}, "b": {"300 K": [638, 440, 245, 69], "600 K": [709, 511, 313, 123], "900 K": [747, 549, 351, 155]}, "c": {"300 K": [661, 463, 270, 116], "600 K": [772, 573, 377, 195], "900 K": [822, 624, 426, 233]}}, "conductivity_over_relaxation_time_1e18_per_ohm_m_s": {"300 K": [0.0079, 0.079, 0.77, 6.6], "600 K": [0.0064, 0.063, 0.63, 5.5], "900 K": [0.0053, 0.053, 0.52, 4.8]}, "conductivity_over_relaxation_time_by_axis_1e18_per_ohm_m_s": {"a": {"300 K": [0.0053, 0.052, 0.52, 4.3], "600 K": [0.0039, 0.039, 0.38, 3.1], "900 K": [0.0028, 0.028, 0.27, 2.3]}, "b": {"300 K": [0.01, 0.1, 1.0, 7.6], "600 K": [0.0072, 0.072, 0.7, 5.5], "900 K": [0.0051, 0.051, 0.5, 4.2]}, "c": {"300 K": [0.0081, 0.081, 0.81, 7.9], "600 K": [0.008, 0.08, 0.8, 8.0], "900 K": [0.0079, 0.079, 0.79, 7.9]}}, "fermi_level_below_the_valence_band_top_eV": {"300 K": [-0.13, -0.07, -0.01, 0.09], "600 K": [-0.32, -0.2, -0.08, 0.06], "900 K": [-0.54, -0.36, -0.18, 0.02]}, "conductivity_mass_in_electron_masses": {"300 K": [3.6, 3.6, 3.6, 4.3], "600 K": [4.4, 4.4, 4.5, 5.1], "900 K": [5.3, 5.3, 5.4, 5.9]}, "seebeck_mass_in_electron_masses": {"300 K": [3.3, 3.3, 3.3, 3.2], "600 K": [3.3, 3.3, 3.3, 3.3], "900 K": [3.2, 3.2, 3.2, 3.1]}, "highest_power_factor_over_relaxation_time_1e10_W_per_m_K2_s": {"300 K": 6.5, "600 K": 14, "900 K": 19}, "doping_at_that_power_factor_per_cm3": {"300 K": 4e+20, "600 K": 9e+20, "900 K": 1e+21}, "seebeck_coefficient_at_that_power_factor_microvolt_per_K": {"300 K": 150, "600 K": 163, "900 K": 197}, "gap_of_these_bands_eV": 3.53}, "structure": {"cell": {"a": 5.686, "b": 9.694, "c": 3.51}, "sites": [["Na", "4g", 0.0582, 0.3158, 0], ["U", "2b", 0, 0, 0.5], ["O", "4g", 0.211, 0.0543, 0], ["O", "4h", 0.1459, 0.8216, 0.5]], "relaxed_in": "r²SCAN", "starting_structure": "a calculated one from the Materials Project"}, "ground_state": {"method": "r²SCAN", "program": "dft", "energy_above_hull_meV_per_atom": 0, "magnetic_order": "none"}, "notes_on_the_results": {"notes": ["Those differ slightly, which adds to the error of any difference between the runs, and can by itself fail a check.", "The bands are r²SCAN's, corrected by a fit to HSE06's own levels at 42 k-points. Near the edges the fit misses a point that is left out of it by about 4 meV, on average.", "The bands have a gap of 3.53 eV, against a gap of 1.86 eV in r²SCAN with spin–orbit coupling. HSE06 places f bands only roughly, so these results would be unreliable if the narrow f bands of U lay near a band edge, which this calculation doesn't tell.", "Within 0.3 eV of their top, the valence bands have maxima at Γ (one valley).", "The sums count the calculated bands' states within 1.2 eV of the band edges, with BoltzTraP2's limit on the Fermi function's argument (fd._FD_XMAX) set to 60. For the second set, our script finds the mean squared velocity at each energy in bins of 0.005 meV, on up to eight randomly shifted k-meshes.", "BoltzTraP2 interpolated the bands from 371 k-points that symmetry leaves distinct, and misses further points near the edges by about 1 meV. The crystal's lattice planes lie up to 9.7 Å apart, so each k-point near a band edge was put on a line of 12 across the zone, at right angles to those planes. As a check, the sums were repeated with lines of half as many, and with a Fourier series that is smoother from one line to the next, each time with other random shifts. That changes the given tables of Seebeck coefficients and conductivities by 4% or less, with a coefficient's size taken as at least 86 μV/K and at most 500.", "The highest power factor is sought among the dopings of 10¹⁷ to 10²¹ per cm³ that give the coefficient the carriers' own sign, and leave the Fermi level within 0.5 eV of the gap. At 900 K it is still rising at one of those limits."]}, "run_times": {"this_property": ["r²SCAN+SOC single point with band energies, 4 runs (14 atoms, 48 k-points): from 9 s (bands at 12 k-points) to 18 s (bands at 74 k-points) on 16 vCPUs (AMD EPYC), summing to 59 s.", "Gaussian-process model of a hybrid's correction to the bands, 3 runs: 1 to 2 s each on 4 vCPUs (AMD EPYC), summing to 5 s.", "HSE06+SOC single point with band energies, 2 runs (14 atoms, 30 k-points, light settings): 8.2 min (bands at 12 k-points) and 11 min (bands at 18 k-points) on 16 vCPUs.", "r²SCAN+SOC single point with band energies, 2 runs (14 atoms, 48 k-points): 2.9 min (bands at 116 k-points) and 3.0 min (bands at 117 k-points) on 16 vCPUs (Intel Xeon).", "BoltzTraP2, band interpolation and Boltzmann transport, 3 runs (14 atoms, 13 bands): from 13 s to 18 s (both of those: 371 irreducible k-points) on 4 vCPUs (AMD EPYC), summing to 45 s.", "BoltzTraP2, band interpolation and search for valleys (14 atoms, 13 bands, 144 irreducible k-points): 2 s on 4 vCPUs (AMD EPYC).", "Together these used 7.0 vCPU-hours."]}}